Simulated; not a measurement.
{"subject": "A step of wet etching: the Si–O bond of Si(OSi(OH)₃)₂(OH)–OSi(OH)₃, attacked in water by HF with H₃O⁺, with 3 further water molecules", "context": "The cluster is a free molecule that stands for one site of SiO₂, with no lattice to hold it. The etchant is met in acidified HF. Clusters and etchants are crossed systematically, so this needn't be a workable etch, and one step's rate isn't a film's etch rate.", "cluster_smiles": "O[Si](O)(O)O[Si:1](O)(O[Si](O)(O)O)[O:2][Si](O)(O)O", "etchant_smiles": "[FH:3].[OH3+]", "numbered_atoms": "1 is the centre, 2 leaves it, and 3 or an atom like it attacks. Protons on N, O, S and halogens are free to move, so the names are of the starting forms.", "total_charge": 1, "method": {"search": "A learned potential (OrbMol-v2), with a correction for the solvent that we fitted to DFT, searched at random for the complexes, intermediates and saddles, with protons passing directly or by way of the other molecules. It kept only paths on which the named etchant breaks the named bond, though a water may bind the centre too, and which leave the cluster's other bonds whole. So an attack by another of the molecules, on another bond or on a capping group may be faster. Most of that search ran on a quicker network that we taught to copy the potential, which then refined the lowest. All structures are closed shells, so no path by way of radicals, or of the solid's own electrons and holes, was searched.", "structures_and_vibrations": "B3LYP-D4 in PySCF, in a C-PCM continuum of water with SMD's radii (but at least 2 Å for metals), then converged the lowest candidates, followed each saddle downhill to both its ends by relaxations in short steps, and gave the vibrations, by differences of its forces. Its basis is def2-SVP on H to F, and def2-TZVP on heavier atoms without the main groups' f functions, with diffuse functions on N, chalcogens and halogens. Every structure, vibration and energy here is from DFT or beyond. ", "energies": "Final energies are single points by PySCF, in the def2-TZVPD basis with density fitting, in SMD's continuum of water at 25 °C, with SMD18's radii for Br and I and at least 2 Å for each metal. Elements past Kr have def2's scalar-relativistic core potentials, and there is no other relativity, no spin–orbit coupling and no counterpoise correction. The second continuum is C-PCM, with 1.2 times the van der Waals radii (1.32 Å for H, and at least 2.4 Å for metals) and no surface tensions. The values in a vacuum are on the same structures. There most ions with two or more negative charges don't bind their last electrons, which only the basis holds in. CCSD(T) is a composite estimate of its basis limit in a vacuum, with ωB97M-V's solvation energy added: Hartree–Fock in quadruple zeta, MP2's correlation extrapolated from triple and quadruple zeta (both by PySCF), and Psi4's DLPNO-CCSD(T) less its local MP2 in triple zeta, with its normal cut-offs, but for a tight one on pairs and looser ones on triples. The bases are jun-cc-pV(n+d)Z for H, B to F and Al to Cl, cc-pwCVnZ for the d block, and aug-cc-pwCVnZ less its highest diffuse shell for the heavier p block, with core potentials from Cu on. The d block's outer cores and the heavier p block's d shells are correlated, and other cores are frozen. On 14 small reactions of ours, the local approximation was 0.014 eV (0.6% of their mean size) from canonical CCSD(T) on average, and at most 0.04 eV (3%), and bound every complex a little too weakly.", "charges_and_bond_orders": "Charges, Wiberg's bond orders (both in intrinsic atomic orbitals) and frontier levels are ωB97M-V's in SMD. Atoms are numbered by their lines in that point's own structure, and angles are in degrees.", "free_energies": "A free energy adds to each method's energy the zero-point and thermal terms of a rigid rotor and harmonic oscillator, with Grimme's free-rotor entropy for soft modes, at 1 mol/L. Each state is the lowest arrangement that was found for it, with no symmetry number or entropy of conformers, so values are for one bond. Changes of conformer and of hydrogen bonds, the moves of protons away from an intermediate's centre or within the reactants' and products' complexes, and a metal's uptake of water are all taken to be fast.", "barriers_and_rates": "The barrier is the largest rise in free energy along the path, from the separate reactants, their complex, or any intermediate that is reached before that rise's top. B3LYP-D4, with estimated thermal terms, judges which minima off the path are so reached. But where such a minimum seemed deep enough to raise the barrier, and its way in lay within about 30 kJ/mol of that top, ωB97M-V at 25 °C settles it for all methods. Every method's barrier is along the path that is lowest by ωB97M-V, which needn't be its own lowest. Rates are Eyring's, with no tunnelling or recrossing. The continuum is that of pure water at 25 °C at every temperature, which is a rough stand-in for a hot or concentrated bath, and its own entropy is counted in the energy. Bringing molecules together costs a gas's entropy here, so a barrier from the separate reactants probably grows too fast with temperature, by roughly 15 kJ/mol in 100 K, and these rates give no reliable activation energy."}, "known_errors": "These calculations missed their check against measurements, in every method. On 31 measured rates of molecules in water, ωB97M-V's barriers are 13 kJ/mol (17%) off on average, which is over a hundredfold in rate. It orders 49 of 53 clearly different pairs of molecules' rates rightly, but its differences are about as far off as the measured ones are large. Against 19 etch rates of Si, Ge and their compounds, each taken as one site's barrier, it's 27 kJ/mol (30%) off, and orders only 16 of 21 clear pairs rightly, so it doesn't predict selectivities. Its 22 activation energies are 30 kJ/mol (51%) too low on average. No molecule tested an oxidation, fluoride's attack on Si, or any bond of Si or Ge but Si–O, and nothing tested HfO₂, ZrO₂, a low-k film or any III–V compound but AlN. For Si–O bonds, ωB97M-V's barriers are 13 kJ/mol (19%) too high on average for four methylsiloxanes with H₃O⁺ and OH⁻, but 30 (30%) too low against six etch rates of silica. In our own tests, three new searches in place of the one, with an earlier and less thorough way of following them up, moved 102 barriers by 4 kJ/mol (6%) on average, 13 of them by over 10, and by at most 26. Converging and vibrating the structures again in a triple-zeta basis on every atom moved 21 smaller cases' barriers by 1.2 kJ/mol (1.4%) on average, and by at most 4. The forces leave out the grid's response. Adding it, on a finer grid, moved 34 structures' free energies by 0.3 kJ/mol on average (0.4% of a typical barrier), and by at most 3.", "separate_reactants": {"about": "The zero of every level is the cluster alone at 1 mol/L, and the etchant together with its waters at 1 mol/L, each in the continuum. That leaves out the coming together of HF and H₃O⁺ from a dilute bath, whose free energy is +21 kJ/mol by ωB97M-V at 1 mol/L, from three waters round each.", "cluster": {"centre": "Si6", "centre's_charge": 1.98, "centre's_neighbours": [{"atoms": "Si6–O13", "group": "O(Si), which leaves", "length_ang": 1.62, "bond_order": 0.72, "charge": -1.02, "hydrogen_bonds_accepted": 0}, {"atoms": "Si6–O5", "group": "O(Si)", "length_ang": 1.625, "bond_order": 0.71, "charge": -1.02, "hydrogen_bonds_accepted": 0, "angle_from_the_leaving_atom": 110}, {"atoms": "Si6–O7", "group": "OH", "length_ang": 1.621, "bond_order": 0.78, "charge": -0.9, "hydrogen_bonds_accepted": 0, "angle_from_the_leaving_atom": 106}, {"atoms": "Si6–O8", "group": "O(Si)", "length_ang": 1.624, "bond_order": 0.71, "charge": -1.02, "hydrogen_bonds_accepted": 0, "angle_from_the_leaving_atom": 110}], "highest_filled_eV": -11.511, "lowest_empty_eV": 0.395}, "etchant_with_its_waters": {"molecules": "HF + H₃O⁺ + 3 H₂O", "highest_filled_eV": -12.274, "imaginary_modes_counted_as_real_per_cm": ["30i"]}}, "mechanism": "associative: the centre takes a new group, and the bond breaks afterwards", "lowest_path_found": [{"point": "the reactants' complex", "molecules": "Si₄H₁₀O₁₃ + F⁻ + 2 H₃O⁺ + 2 H₂O", "free_energy_at_25_C_kJ_per_mol": {"ωB97M-V": 25.4, "PBE0-D3(BJ)": 18.0, "r²SCAN-D4": 16.6, "LC-ωPBE-D3(BJ)": 25.9, "ωB97M-V in C-PCM": 32.7}, "energy_without_thermal_terms_by_ωB97M-V_kJ_per_mol": -57.1, "centre": "Si6", "centre's_charge": 1.98, "centre's_neighbours": [{"atoms": "Si6–O13", "group": "O(Si), which leaves", "length_ang": 1.613, "bond_order": 0.72, "charge": -1.02, "hydrogen_bonds_accepted": 0}, {"atoms": "Si6–O5", "group": "O(Si)", "length_ang": 1.621, "bond_order": 0.72, "charge": -1.01, "hydrogen_bonds_accepted": 0, "angle_from_the_leaving_atom": 111}, {"atoms": "Si6–O7", "group": "OH", "length_ang": 1.627, "bond_order": 0.77, "charge": -0.9, "hydrogen_bonds_accepted": 0, "angle_from_the_leaving_atom": 106}, {"atoms": "Si6–O8", "group": "O(Si)", "length_ang": 1.624, "bond_order": 0.72, "charge": -1.02, "hydrogen_bonds_accepted": 0, "angle_from_the_leaving_atom": 109}]}, {"point": "saddle 1", "what": "Between the two ends of its descents, Si6–F18 forms and H35 moves from F18 to O19.", "unstable_mode_per_cm": "183i", "that_mode_mostly_changes": ["Si6–F18", "F18–H35"], "free_energy_at_25_C_kJ_per_mol": {"ωB97M-V": 63.9, "PBE0-D3(BJ)": 66.5, "r²SCAN-D4": 59.8, "LC-ωPBE-D3(BJ)": 68.7, "ωB97M-V in C-PCM": 61.0}, "energy_without_thermal_terms_by_ωB97M-V_kJ_per_mol": -21.7, "centre": "Si6", "centre's_charge": 1.93, "centre's_neighbours": [{"atoms": "Si6–O13", "group": "O(Si), which leaves", "length_ang": 1.634, "bond_order": 0.68, "charge": -1.01, "hydrogen_bonds_accepted": 0}, {"atoms": "Si6–O5", "group": "O(Si)", "length_ang": 1.675, "bond_order": 0.63, "charge": -1.03, "hydrogen_bonds_accepted": 0, "angle_from_the_leaving_atom": 99}, {"atoms": "Si6–O7", "group": "OH", "length_ang": 1.655, "bond_order": 0.72, "charge": -0.85, "hydrogen_bonds_accepted": 1, "angle_from_the_leaving_atom": 122}, {"atoms": "Si6–O8", "group": "O(Si)", "length_ang": 1.637, "bond_order": 0.69, "charge": -1.01, "hydrogen_bonds_accepted": 0, "angle_from_the_leaving_atom": 113}, {"atoms": "Si6–F18", "group": "F", "length_ang": 2.115, "bond_order": 0.25, "charge": -0.61, "hydrogen_bonds_accepted": 1, "angle_from_the_leaving_atom": 83}], "other_changing_bonds": [{"atoms": "F18–H35", "length_ang": 1.294, "bond_order": 0.28}, {"atoms": "O19–H35", "length_ang": 1.092, "bond_order": 0.54}]}, {"point": "intermediate 1", "what": "an adduct", "molecules": "Si₄H₁₀O₁₃F⁻ + 2 H₃O⁺ + 2 H₂O", "free_energy_at_25_C_kJ_per_mol": {"ωB97M-V": 50.8, "PBE0-D3(BJ)": 54.2, "r²SCAN-D4": 47.4, "LC-ωPBE-D3(BJ)": 54.5, "ωB97M-V in C-PCM": 48.5}, "energy_without_thermal_terms_by_ωB97M-V_kJ_per_mol": -36.1, "centre": "Si6", "centre's_charge": 1.92, "centre's_neighbours": [{"atoms": "Si6–O13", "group": "O(Si), which leaves", "length_ang": 1.659, "bond_order": 0.65, "charge": -1.02, "hydrogen_bonds_accepted": 0}, {"atoms": "Si6–O5", "group": "O(Si)", "length_ang": 1.714, "bond_order": 0.56, "charge": -1.03, "hydrogen_bonds_accepted": 0, "angle_from_the_leaving_atom": 96}, {"atoms": "Si6–O7", "group": "OH", "length_ang": 1.686, "bond_order": 0.68, "charge": -0.85, "hydrogen_bonds_accepted": 1, "angle_from_the_leaving_atom": 116}, {"atoms": "Si6–O8", "group": "O(Si)", "length_ang": 1.667, "bond_order": 0.66, "charge": -1.01, "hydrogen_bonds_accepted": 0, "angle_from_the_leaving_atom": 115}, {"atoms": "Si6–F18", "group": "F", "length_ang": 1.786, "bond_order": 0.43, "charge": -0.6, "hydrogen_bonds_accepted": 1, "angle_from_the_leaving_atom": 89}]}, {"point": "saddle 2", "what": "Between the two ends of its descents, Si6–O13 breaks and H41 moves from O21 to O13.", "unstable_mode_per_cm": "272i", "that_mode_mostly_changes": ["O13–H41", "O21–H41"], "free_energy_at_25_C_kJ_per_mol": {"ωB97M-V": 56.8, "PBE0-D3(BJ)": 60.3, "r²SCAN-D4": 52.7, "LC-ωPBE-D3(BJ)": 59.7, "ωB97M-V in C-PCM": 69.7}, "energy_without_thermal_terms_by_ωB97M-V_kJ_per_mol": -27.0, "centre": "Si6", "centre's_charge": 1.92, "centre's_neighbours": [{"atoms": "Si6–O13", "group": "O(Si), which leaves", "length_ang": 1.869, "bond_order": 0.43, "charge": -0.95, "hydrogen_bonds_accepted": 1}, {"atoms": "Si6–O5", "group": "O(Si)", "length_ang": 1.649, "bond_order": 0.66, "charge": -1.02, "hydrogen_bonds_accepted": 0, "angle_from_the_leaving_atom": 88}, {"atoms": "Si6–O7", "group": "OH", "length_ang": 1.652, "bond_order": 0.75, "charge": -0.9, "hydrogen_bonds_accepted": 0, "angle_from_the_leaving_atom": 91}, {"atoms": "Si6–O8", "group": "O(Si)", "length_ang": 1.656, "bond_order": 0.67, "charge": -1.02, "hydrogen_bonds_accepted": 0, "angle_from_the_leaving_atom": 90}, {"atoms": "Si6–F18", "group": "F", "length_ang": 1.74, "bond_order": 0.46, "charge": -0.59, "hydrogen_bonds_accepted": 1, "angle_from_the_leaving_atom": 179}], "other_changing_bonds": [{"atoms": "O13–H41", "length_ang": 1.29, "bond_order": 0.34}, {"atoms": "O21–H41", "length_ang": 1.14, "bond_order": 0.49}]}, {"point": "the products' complex", "molecules": "Si₃H₇O₉F + SiH₄O₄ + H₃O⁺ + 3 H₂O", "free_energy_at_25_C_kJ_per_mol": {"ωB97M-V": 18.2, "PBE0-D3(BJ)": 11.2, "r²SCAN-D4": 9.8, "LC-ωPBE-D3(BJ)": 23.8, "ωB97M-V in C-PCM": 15.6}, "energy_without_thermal_terms_by_ωB97M-V_kJ_per_mol": -64.9, "centre": "Si6", "centre's_charge": 2.03, "centre's_neighbours": [{"atoms": "Si6–O13", "group": "OH(Si), which leaves", "length_ang": 4.536, "bond_order": 0, "charge": -0.89, "hydrogen_bonds_accepted": 1}, {"atoms": "Si6–O5", "group": "O(Si)", "length_ang": 1.603, "bond_order": 0.75, "charge": -1.02, "hydrogen_bonds_accepted": 0}, {"atoms": "Si6–O7", "group": "OH", "length_ang": 1.617, "bond_order": 0.77, "charge": -0.9, "hydrogen_bonds_accepted": 1}, {"atoms": "Si6–O8", "group": "O(Si)", "length_ang": 1.61, "bond_order": 0.72, "charge": -1.02, "hydrogen_bonds_accepted": 0}, {"atoms": "Si6–F18", "group": "F", "length_ang": 1.601, "bond_order": 0.64, "charge": -0.58, "hydrogen_bonds_accepted": 0}]}], "barrier": {"at_25_C_kJ_per_mol": {"ωB97M-V": 63.9, "PBE0-D3(BJ)": 66.5, "r²SCAN-D4": 59.8, "LC-ωPBE-D3(BJ)": 68.7, "ωB97M-V in C-PCM": 69.7}, "range_over_the_methods_kJ_per_mol": 9.9, "that_range_as_percent_of_ωB97M-V's_barrier": 16, "by_ωB97M-V_it_runs": "from the separate reactants to saddle 1", "its_parts_by_ωB97M-V_kJ_per_mol": {"energy_in_a_vacuum": -140.9, "the_continuum": 119.2, "zero_point_energy": 20.1, "thermal_enthalpy": -4.5, "minus_T_times_entropy": 69.9}, "the_same_rise_by_the_structures'_B3LYP-D4_kJ_per_mol": 56.3}, "rates": [{"celsius": 25, "barrier_by_ωB97M-V_kJ_per_mol": 63.9, "log10_of_the_rate_per_second_with_1_mol_per_L_of_etchant_with_its_parts_together": {"ωB97M-V": 1.6, "PBE0-D3(BJ)": 1.1, "r²SCAN-D4": 2.3, "LC-ωPBE-D3(BJ)": 0.8, "ωB97M-V in C-PCM": 0.6}}, {"celsius": 80, "barrier_by_ωB97M-V_kJ_per_mol": 76.7, "log10_of_the_rate_per_second_with_1_mol_per_L_of_etchant_with_its_parts_together": {"ωB97M-V": 1.5, "PBE0-D3(BJ)": 1.1, "r²SCAN-D4": 2.1, "LC-ωPBE-D3(BJ)": 0.8, "ωB97M-V in C-PCM": 0.6}}], "net_reaction": {"about": "That bond's reaction with the neutral reagent, between separate molecules in the continuum with no explicit water, each at 1 mol/L but for water, which is pure. Against eight measured equilibria, ωB97M-V's net reactions are 28 kJ/mol (109%) too favourable for the four in which HF replaces a borate's OH, and 6 (47%) off on average for the rest. Against the NBS tables (Wagman et al., J. Phys. Chem. Ref. Data 11, Suppl. 2, 1982), ωB97M-V in SMD hydrates a lone HF 14 kJ/mol (43%) too weakly, and a water 4 kJ/mol (16%) too strongly, which by itself makes the side with HF too high.", "smiles": "F + O[Si](O)(O)O[Si](O)(O[Si](O)(O)O)O[Si](O)(O)O >> O[Si](O)(O)O + O[Si](O)(O)O[Si](O)(F)O[Si](O)(O)O", "free_energy_at_25_C_kJ_per_mol": {"ωB97M-V": -20.0, "PBE0-D3(BJ)": -14.0, "r²SCAN-D4": -20.0, "LC-ωPBE-D3(BJ)": -15.1, "CCSD(T)": -19.2, "ωB97M-V in C-PCM": -14.5}, "energy_without_thermal_terms_by_ωB97M-V_kJ_per_mol": 1.0}, "other_saddles_or_held_points": {"about": "These are the structures' own B3LYP-D4 energies, with no thermal terms, above the reactants' complex. None is on the paths above.", "list": [{"between": ["the products' complex", "an adduct"], "is_a_saddle": true, "energy_kJ_per_mol": 37.1, "changing_bonds_ang": ["Si–O 2.16"]}, {"between": ["intermediate 1", "an adduct"], "is_a_saddle": true, "energy_kJ_per_mol": 44.5, "changing_bonds_ang": ["O–H 1.28", "O–H 1.15"]}, {"between": ["the reactants' complex", "an adduct"], "is_a_saddle": true, "energy_kJ_per_mol": 65.4, "changing_bonds_ang": ["Si–F 2.27", "O–H 1.47", "F–H 1.28", "O–H 1.09", "O–H 1.05"]}, {"between": ["the reactants' complex", "an adduct"], "is_a_saddle": true, "energy_kJ_per_mol": 76.8, "changing_bonds_ang": ["Si–F 2.19", "F–H 1.20", "O–H 1.15", "O–H 1.04", "O–H 1.02", "O–H 1.49"]}]}, "starts_in_the_search": 10222, "series": ["Si(OH)–OSi(OH)₃, with OH or OSi(OH)₃ on the centre, in which what changes is the number of OSi(OH)₃ groups on the centre", "Si(OSi(OH)₃)₂(OH)–OSi(OH)₃ with each etchant"], "structures_ang": {"the separate cluster": ["O -2.618 0.255 -0.659", "Si -1.614 1.100 -1.651", "O -2.492 2.291 -2.328", "O -0.960 0.195 -2.828", "O -0.476 1.691 -0.649", "Si 0.790 1.401 0.327", "O 1.569 2.771 0.706", "O 1.781 0.346 -0.412", "Si 2.101 -1.190 -0.841", "O 3.571 -1.328 -1.524", "O 2.015 -2.190 0.434", "O 0.990 -1.519 -2.007", "O 0.267 0.775 1.727", "Si -0.716 -0.277 2.486", "O -0.092 -1.750 2.104", "O -2.259 -0.089 2.021", "O -0.628 -0.115 4.102", "H -3.347 -0.261 -1.034", "H -2.120 2.798 -3.066", "H -0.255 -0.455 -2.589", "H 2.009 3.285 0.012", "H 4.362 -1.338 -0.964", "H 1.265 -2.086 1.068", "H 0.954 -2.401 -2.408", "H -0.553 -2.557 2.381", "H -2.454 0.027 1.059", "H -1.088 0.621 4.533"], "the reactants' complex": ["O -0.792 0.462 -3.897", "Si -0.075 1.582 -2.931", "O 1.463 1.204 -2.549", "O -0.099 3.008 -3.708", "O -1.017 1.586 -1.608", "Si -1.166 1.516 0.005", "O -1.903 2.848 0.579", "O -1.999 0.172 0.377", "Si -2.112 -1.037 1.465", "O -1.913 -0.538 2.996", "O -0.949 -2.159 1.154", "O -3.622 -1.612 1.263", "O 0.283 1.463 0.710", "Si 1.885 1.300 0.905", "O 2.283 1.675 2.444", "O 2.313 -0.279 0.780", "O 2.676 2.242 -0.161", "F -0.387 -2.571 -1.343", "O 0.630 -0.112 4.055", "O 1.902 -1.270 -1.633", "O -2.019 -1.574 -2.714", "O 1.300 -2.003 2.424", "H -0.435 0.275 -4.779", "H 1.662 0.258 -2.303", "H 0.444 3.746 -3.391", "H -2.811 3.050 0.309", "H -1.023 -0.330 3.363", "H -0.737 -2.367 0.201", "H -3.919 -2.366 1.794", "H 2.171 2.586 2.758", "H 2.234 -0.708 -0.123", "H 2.415 2.116 -1.098", "H -1.228 -2.061 -2.037", "H 1.194 0.615 3.717", "H 1.078 -1.393 3.208", "H 0.742 -0.125 5.018", "H 2.570 -1.830 -2.058", "H 1.072 -1.809 -1.576", "H -1.596 -0.806 -3.199", "H -2.724 -1.201 -2.156", "H 1.797 -1.385 1.783", "H 0.409 -2.168 1.955"], "saddle 1": ["O 1.231 -0.331 2.494", "Si -0.340 -0.690 2.172", "O -1.254 0.561 2.677", "O -0.657 -2.092 2.976", "O -0.626 -1.049 0.627", "Si -0.493 -0.354 -0.891", "O -0.012 -1.751 -1.635", "O -2.024 0.184 -1.105", "Si -3.120 1.294 -0.722", "O -4.568 1.025 -1.413", "O -3.227 1.315 0.917", "O -2.568 2.719 -1.333", "O 0.558 0.846 -0.532", "Si 1.944 1.628 -0.390", "O 3.247 0.713 -0.771", "O 1.795 2.943 -1.359", "O 2.085 1.988 1.199", "F -0.224 0.348 -2.868", "O -0.403 2.723 -2.887", "O 3.100 -1.691 0.881", "O 0.163 -4.366 1.641", "O 1.543 -3.350 -0.257", "H 1.546 0.563 2.236", "H -2.006 0.839 2.103", "H -0.522 -2.129 3.935", "H 2.203 -2.687 0.196", "H -5.135 0.309 -1.087", "H -3.914 1.846 1.351", "H -3.111 3.521 -1.275", "H 3.450 0.522 -1.700", "H 2.524 3.569 -1.495", "H 2.875 2.437 1.539", "H 0.174 -1.668 -2.583", "H -1.210 2.880 -2.315", "H -0.317 1.636 -2.947", "H 0.393 3.012 -2.363", "H 3.290 -0.955 0.262", "H 2.523 -1.286 1.568", "H -0.194 -3.610 2.164", "H -0.615 -4.849 1.318", "H 0.926 -2.787 -0.821", "H 0.972 -3.777 0.491"], "intermediate 1": ["O 0.753 -0.142 3.018", "Si -0.519 -0.995 2.459", "O -1.935 -0.404 3.069", "O -0.298 -2.571 2.920", "O -0.687 -1.009 0.887", "Si -0.506 -0.935 -0.816", "O -0.706 -2.606 -0.904", "O -1.669 0.249 -0.971", "Si -2.366 1.390 -0.072", "O -3.384 0.873 1.085", "O -1.147 2.291 0.596", "O -3.220 2.276 -1.160", "O 1.060 -0.388 -0.792", "Si 2.033 0.770 -0.268", "O 3.396 0.015 0.220", "O 2.243 1.742 -1.586", "O 1.436 1.623 0.992", "F -0.433 -0.945 -2.601", "O 0.364 1.340 -3.459", "O 3.117 -2.780 0.650", "O -1.541 2.978 -3.285", "O 0.793 -3.795 0.849", "H 1.076 0.591 2.446", "H -1.964 -0.061 3.975", "H -0.051 -2.793 3.831", "H 0.400 -3.466 1.715", "H -2.978 0.428 1.866", "H -1.387 3.005 1.207", "H -3.792 2.997 -0.856", "H 4.115 0.489 0.664", "H 2.680 2.605 -1.509", "H 0.526 1.998 0.865", "H -0.667 -2.972 -1.801", "H -0.433 2.017 -3.365", "H 0.032 0.427 -3.193", "H 1.091 1.586 -2.813", "H 3.663 -3.011 1.419", "H 3.204 -1.806 0.549", "H -2.034 3.010 -4.120", "H -2.204 2.752 -2.591", "H 1.736 -3.365 0.765", "H 0.201 -3.406 0.114"], "saddle 2": ["O -2.734 -2.138 1.988", "Si -2.447 -1.782 0.408", "O -3.434 -0.628 -0.163", "O -2.687 -3.174 -0.416", "O -0.911 -1.281 0.432", "Si 0.591 -1.304 -0.246", "O 1.489 -2.682 -0.397", "O 1.224 0.131 -0.779", "Si 1.338 1.707 -0.444", "O 0.026 2.208 0.408", "O 2.715 1.881 0.450", "O 1.466 2.617 -1.774", "O 1.302 -1.003 1.456", "Si 0.528 -0.713 2.877", "O 1.649 -0.586 4.062", "O -0.272 0.713 2.641", "O -0.436 -1.898 3.411", "F -0.078 -1.608 -1.823", "O -1.387 0.297 -2.973", "O 0.351 1.818 -4.143", "O 3.641 -0.366 1.416", "O -2.261 1.672 -0.991", "H -3.569 -2.538 2.271", "H -2.787 2.461 -1.195", "H -2.760 -3.134 -1.381", "H 2.007 -2.918 0.386", "H -0.135 1.743 1.269", "H 2.972 2.748 0.801", "H 1.057 2.346 -2.630", "H 2.359 0.066 3.973", "H -0.795 1.087 3.366", "H -1.305 -2.045 2.968", "H -0.717 0.869 -3.484", "H -0.041 2.523 -4.685", "H -1.755 0.876 -2.207", "H -0.881 -0.464 -2.560", "H -3.061 0.259 -0.389", "H 0.974 1.354 -4.728", "H 3.525 0.553 1.032", "H 4.163 -0.891 0.784", "H 2.567 -0.748 1.447", "H -1.491 1.971 -0.442"], "the products' complex": ["O -2.514 -0.847 3.938", "Si -1.917 -0.636 2.437", "O -2.093 0.895 1.883", "O -2.781 -1.662 1.529", "O -0.325 -1.001 2.422", "Si 1.233 -0.927 2.053", "O 1.668 -2.033 0.956", "O 1.659 0.560 1.605", "Si 1.490 2.087 1.104", "O 0.034 2.571 1.692", "O 2.757 2.899 1.717", "O 1.518 2.189 -0.526", "O -0.002 -0.505 -2.292", "Si -0.987 -1.746 -1.909", "O -1.501 -2.592 -3.206", "O -0.070 -2.712 -0.938", "O -2.322 -1.252 -1.125", "F 2.081 -1.264 3.367", "O -0.708 2.010 -1.953", "O 3.843 -1.403 -0.604", "O 2.484 0.194 -1.986", "O -2.949 1.279 -0.675", "H -2.113 -0.373 4.682", "H -2.777 1.234 0.298", "H -2.651 -1.622 0.551", "H 1.021 -2.298 0.245", "H -0.280 3.476 1.537", "H 2.986 3.774 1.370", "H 0.652 2.202 -1.028", "H -0.851 -3.033 -3.774", "H -0.336 -3.636 -0.808", "H -2.605 -0.294 -1.086", "H -0.833 2.604 -2.710", "H 3.159 -1.775 0.001", "H -1.588 1.919 -1.504", "H -0.325 0.444 -2.256", "H -1.325 1.518 1.886", "H 4.187 -2.154 -1.114", "H 3.072 -0.477 -1.432", "H 2.279 0.993 -1.414", "H 1.579 -0.228 -2.144", "H -3.850 1.618 -0.789"]}, "run_times": ["search by a learned potential (OrbMol-v2) plus a model of solvation (42 atoms): 963 s on 32 vCPUs (Intel Xeon).", "convergence of saddles, with the descents to their ends, by B3LYP-D4 in C-PCM water, in PySCF, 7 runs (42 atoms): 1,570 to 3,606 s each on 32 vCPUs (AMD EPYC, Intel Xeon).", "relaxation of the lowest candidates by B3LYP-D4 in C-PCM water, in PySCF, 3 runs (42 atoms): 1,441 to 1,917 s each on 32 vCPUs (AMD EPYC).", "vibrations by B3LYP-D4 in C-PCM water, in PySCF, 16 runs (27 to 42 atoms): 955 to 2,608 s each on 32 vCPUs (AMD EPYC, Intel Xeon).", "def2-TZVPD single points in PySCF, in four functionals in SMD water, and in ωB97M-V also in C-PCM and a vacuum, 7 runs (42 atoms): 1,387 to 1,641 s each on 16 vCPUs (AMD EPYC, Intel Xeon).", "search by a learned potential (OrbMol-v2) plus a model of solvation, 3 runs (15 to 27 atoms): 276 to 611 s each on 16 vCPUs (AMD EPYC).", "relaxation of the lowest candidates by B3LYP-D4 in C-PCM water, in PySCF (27 atoms): 616 s on 16 vCPUs (AMD EPYC).", "relaxation of the lowest candidates by B3LYP-D4 in C-PCM water, in PySCF, 3 runs (2 to 15 atoms): 12 to 165 s each on 4 vCPUs (AMD EPYC, Intel Xeon).", "vibrations by B3LYP-D4 in C-PCM water, in PySCF, 3 runs (2 to 15 atoms): 7 to 311 s each on 4 vCPUs (AMD EPYC).", "search by a learned potential (OrbMol-v2) plus a model of solvation, 2 runs (2 to 9 atoms): 11 to 208 s each on 4 vCPUs (AMD EPYC).", "relaxation of the lowest candidates by B3LYP-D4 in C-PCM water, in PySCF (20 atoms): 284 s on 8 vCPUs (AMD EPYC).", "vibrations by B3LYP-D4 in C-PCM water, in PySCF (20 atoms): 768 s on 16 vCPUs (AMD EPYC).", "def2-TZVPD single points in PySCF, in four functionals in SMD water, and in ωB97M-V also in C-PCM and a vacuum (27 atoms): 858 s on 8 vCPUs (AMD EPYC).", "def2-TZVPD single points in PySCF, in four functionals in SMD water, and in ωB97M-V also in C-PCM and a vacuum, 4 runs (2 to 20 atoms): 11 to 906 s each on 4 vCPUs (AMD EPYC, Intel Xeon)."]}